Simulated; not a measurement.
{"formula": "CsKCu2I4", "space_group": "I222", "property": "band gap", "method": {"name": "HSE06, without phonons or spin–orbit coupling, but for the values that name the coupling", "program": "dft", "known_error": "In our tests on 80 compounds of Cu or Ag, HSE06 missed the measured gap by 0.35 eV on average, and was usually too narrow."}, "notes": ["The change that spin–orbit coupling makes to the gap is from HSE06 made self-consistent with it.", "Coordinates of k are in the reciprocal axes of the conventional cell.", "The remaining notes are on the crystal's structure and ground state.", "r²SCAN binds monovalent Cu in halides too weakly against divalent Cu and the metal, by 0.3 to 0.5 eV for each Cu atom in our tests against measurement. So it makes the real CuCl, CuBr and CuI unstable, and halides with less Cu too stable."], "values": {"band_gap_eV": 3.73, "gap_type": "indirect", "valence_top_at": "zone-boundary point k = (0, 1, 0)", "conduction_bottom_at": "Γ", "least_direct_gap_eV": 3.82, "least_direct_gap_at": "Γ", "band_gap_with_spin_orbit_eV": 3.56, "least_direct_gap_with_spin_orbit_eV": 3.69}, "structure": {"cell": {"a": 8.345, "b": 8.802, "c": 8.72}, "sites": [["Cs", "2a", 0, 0, 0], ["K", "2c", 0, 0, 0.5], ["Cu", "4j", 0, 0.5, 0.1453], ["I", "8k", 0.2061, 0.3149, 0.7913]], "relaxed_in": "r²SCAN+rVV10", "starting_structure": "a calculated one from the Alexandria database"}, "ground_state": {"method": "r²SCAN+rVV10", "program": "dft", "energy_above_hull_meV_per_atom": 95, "band_gap_eV": 2.71, "band_gap_with_spin_orbit_eV": 2.65, "magnetic_order": "none"}, "run_times": {"this_property": ["HSE06 single point with band energies, 2 runs (8 atoms): 11 s (16 k-points, bands at 1 k-point) and 23 s (3×3×3 k-mesh, bands at 5 k-points) on 16 vCPUs (Intel Xeon).", "HSE06+SOC single point with band energies (8 atoms, 16 k-points, bands at 1 k-point): 1.9 min on 16 vCPUs (Intel Xeon).", "Together these used 39 vCPU-minutes."]}}